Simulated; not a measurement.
{"formula": "Tl2Ca3I8", "space_group": "C2/m", "property": "electric field gradients and quadrupole couplings", "method": {"name": "r²SCAN+rVV10", "program": "dft", "known_error": "In our tests on 74 crystals, 83 quadrupole couplings of various elements lay typically 10% from the measured ones, and within 25% four times in five, though small ones can be far off."}, "notes": ["The gradients are for atoms at rest. Vzz is the tensor's principal value of largest size. A coupling is the size of eQVzz/h, for the isotope's tabulated quadrupole moment Q (Stone, IAEA, INDC(NDS)-0833, 2021). A site's number counts its element's sites in the structure's order.", "Spin–orbit coupling is left out, which can move the gradients at and beside Tl and I. In our tests it moved some heavy elements' by next to nothing, and Bi's in Bi₂Se₃ by over half.", "We haven't compared a gradient at Tl with measurement, so the known error doesn't cover it.", "The remaining notes are on the crystal's structure and ground state.", "Without spin–orbit coupling, the gap in r²SCAN+rVV10 of a halide of Tl or Pb is typically about 10% too narrow.", "With spin–orbit coupling a gap in r²SCAN+rVV10 is usually too narrow, so it needn't be nearer the real one than the gap without."], "caution": "Some of these results are doubtful; see the notes after them.", "structure": {"cell": {"a": 16.943, "b": 8.984, "c": 7.851, "beta": 107.62}, "sites": [["Tl", "4i", 0.2583, 0, 0.8357], ["Ca", "2a", 0, 0, 0], ["Ca", "4h", 0, 0.2586, 0.5], ["I", "4i", 0.1083, 0, 0.4037], ["I", "4i", 0.3822, 0, 0.56], ["I", "8j", 0.1082, 0.2433, 0.9009]], "relaxed_in": "r²SCAN+rVV10", "starting_structure": "a calculated one from the Alexandria database"}, "values": {"sites": {"Tl": {"Vzz_1e21_V_per_m2": -6.66, "asymmetry": 0.35}, "Ca1": {"Vzz_1e21_V_per_m2": 0.9, "asymmetry": 0.11, "isotope": "43Ca", "quadrupole_coupling_size_MHz": 0.889, "highest_NQR_line_MHz": 0.19}, "Ca2": {"Vzz_1e21_V_per_m2": 0.175, "asymmetry": 0.09, "isotope": "43Ca", "quadrupole_coupling_size_MHz": 0.173, "highest_NQR_line_MHz": 0.037}, "I1": {"Vzz_1e21_V_per_m2": 4.82, "asymmetry": 0.53, "Vzz_axis": "towards a neighbouring Ca", "isotope": "127I", "quadrupole_coupling_size_MHz": 80.1, "highest_NQR_line_MHz": 22.9}, "I2": {"Vzz_1e21_V_per_m2": -14.4, "asymmetry": 0.5, "Vzz_axis": "at 83° to its shortest bond (to Ca)", "isotope": "127I", "quadrupole_coupling_size_MHz": 240, "highest_NQR_line_MHz": 69.1}, "I3": {"Vzz_1e21_V_per_m2": 7.49, "asymmetry": 0.93, "Vzz_axis": "at 54° to its shortest bond (to Ca)", "isotope": "127I", "quadrupole_coupling_size_MHz": 125, "highest_NQR_line_MHz": 33.3}}}, "ground_state": {"method": "r²SCAN+rVV10", "program": "dft", "energy_above_hull_meV_per_atom": 42, "magnetic_order": "none"}, "notes_on_the_results": {"notes": ["By Löwdin's projections, I1's p orbital along the axis of Vzz holds 1.77 electrons, and the two across it 1.82 each on average; I2's p orbital along the axis of Vzz holds 1.89 electrons, and the two across it 1.77 each on average; I3's p orbital along the axis of Vzz holds 1.76 electrons, and the two across it 1.81 each on average. These counts move charge from anions to cations, so they compare only between sites with like neighbours, and to about 0.03 electron. In our tests an imbalance of under 0.2 electron followed the gradient poorly.", "Where the asymmetry is near 1, Vzz's sign and axis say little."]}, "run_times": {"this_property": ["r²SCAN+rVV10 single point with electric field gradients (13 atoms, 75 k-points): 22 s on 16 vCPUs (Intel Xeon).", "r²SCAN+rVV10 single point (13 atoms, 75 k-points): 50 s on 16 vCPUs (Intel Xeon).", "Together these used 19 vCPU-minutes."]}}